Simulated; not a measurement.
{"formula": "Li2CdSiS4", "space_group": "Pmn2_1", "property": "self-trapping of a carrier as a small polaron", "of": {"carrier": "electron"}, "method": {"name": "r²SCAN supercell at one k-point, searched from several distortions in PBEsol, with the carrier's self-interaction avoided by taking its energy from an orbital of the distorted, neutral cell and its forces from a run with a twentieth of it, and corrected for the cell's size", "program": "VASP 6.6.1, with our DFT code for the permittivities, and pydefect 0.10.1 for the correction", "known_error": "In 34 cases in oxides and halides, of which only three were free holes, it agreed with measurement on whether a carrier traps itself."}, "notes": ["A starting distortion around a single atom was calculated for Cd and Si, and for no other element.", "Only a few of the crystal's bonds and sites were distorted, so a trap elsewhere isn't ruled out.", "The remaining notes are on the crystal's structure and ground state.", "The gap in r²SCAN is typically 20 to 30% too narrow, by our tests."], "values": {"trapping_energy_eV": 0.0}, "structure": {"cell": {"a": 7.662, "b": 6.801, "c": 6.342}, "sites": [["Li", "4b", 0.2457, 0.1702, 0], ["Cd", "2a", 0, 0.3554, 0.4998], ["Si", "2a", 0, 0.6756, 1.0006], ["S", "2a", 0, 0.3761, 0.903], ["S", "2a", 0, 0.6947, 0.3361], ["S", "4b", 0.223, 0.8282, 0.8825]], "relaxed_in": "r²SCAN", "starting_structure": "a calculated one from the Open Quantum Materials Database"}, "ground_state": {"method": "r²SCAN", "program": "our DFT code", "energy_above_hull_meV_per_atom": 0, "magnetic_order": "none"}, "notes_on_the_results": {"notes": ["The supercell has 64 atoms, and its images lie 12.0 Å apart. In that cell, at one mean-value k-point, away from Γ, VASP relaxed two starting distortions with PBEsol, and then with r²SCAN the two lowest that stayed localised. In r²SCAN, at that k-point, the undistorted cell's lowest empty orbital is 45% on Cd, 42% on S and 12% on Si, counting only what lies within spheres about the atoms, which would miss much of it if it is s-like.", "No self-trapped electron was found. Held on a single Cd (one with 4 S neighbours), it costs 0.17 eV more than a free electron at the conduction-band bottom, and is on the verge of spreading out. So the trapping energy is given as 0. A large polaron, wider than the cell, isn't ruled out."]}, "run_times": {"this_property": ["Our DFT code, r²SCAN single point (16 atoms, 36 k-points): 9 s on 4 vCPUs (AMD EPYC 9R45).", "Our DFT code, r²SCAN DFPT Γ-point phonons, permittivity and Born charges with their ground state (16 atoms, 36 k-points, further k-points of its own for the field's response): 6 s on one H100 GPU.", "pydefect, finite-size charge corrections, 4 runs: 2 s each on 4 vCPUs (AMD EPYC), summing to 8 s."]}}